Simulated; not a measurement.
{"material": "amorphous Al₆₁B₁₆Zr₁₄Ca₉ oxide", "family": "silicate glasses and oxynitrides", "design": {"base": "Al", "second": "B", "second_percent": 16, "third": "Ca", "third_percent": 9, "fourth": "Zr", "fourth_percent": 14, "nitrogen": 0}, "nominal_atomic_percent": {"Al": 24.16, "B": 6.34, "Ca": 3.56, "O": 60.4, "Zr": 5.54}, "method": "One cell of this glass, which learned potentials quenched from the melt and DFT then relaxed. One cell's values scatter about the glass's. Springs kept the hot anions from pairing. So fast a quench leaves more disorder than a real glass has, and the composition may really crystallise or unmix. VASP then calculated the cells in r²SCAN+rVV10 at one k-point, without spin. A cell counts as relaxed if no force is over 0.15 eV/Å. A learned potential proposes how the ions follow a strain or a field, and directions in which it slides are pinned. That can leave one cell's modulus a fifth too high. The moduli are Voigt's averages, an upper bound. Neighbours are counted within 1.32 times the cation's usual distance to its three nearest anions, and their means are over the cations. The mean bond length averages each kind of bond's median. The formation energy is from the elements' crystals and molecules, whose runs had their own cutoff and k-meshes, with no correction. The electrons' responses are plain r²SCAN's. The spectrum is of independent electrons on a finer mesh, with the empty bands raised by HSE06's shift. Tauc's line is fitted where α is 30,000 to 200,000 per cm, and no gap is given where it ends well below the cells' lowest transitions. The index is at 633 nm, from ε∞ in a finite field, with that spectrum's dispersion.", "check_against_measurements": {"summary": "Against measurements on dense films and bulk glasses of oxides and oxynitrides, this method's mean error, and its root-mean-square error in a change, were: density 1% low and 5% (45 cases); Young's modulus 18% low and 21% (29 cases); index 1% high and 3% (34 cases); dielectric constant κ 3% low and 37% (76 cases); Tauc gap 13% low and 23% (31 cases, and 1 with no value). Over amorphous materials of all sorts, they were 1% high and 2% for 50 bond lengths, and 1% high and 13% for 53 coordination numbers. No formation energy or thermal conductivity was compared.", "properties": {"density": {"bar": "met", "least_change_taken_as_resolved": "12%"}, "Young's modulus": {"bar": "missed, with an error in a change of 21% (23% among films), against a bar of 11% and 64% for predicting no change", "least_change_taken_as_resolved": "26%"}, "refractive index": {"bar": "missed, with an error in a change of 4.1% among films, against a bar of 3.5% and 19% for predicting no change", "least_change_taken_as_resolved": "7%"}, "dielectric constant κ": {"bar": "missed, with an error in a change of 37% (45% among films), against a bar of 15% and 90% for predicting no change", "least_change_taken_as_resolved": "45%"}, "Tauc gap": {"bar": "missed, with an error in a change of 23%, against a bar of 9% and 39% for predicting no change", "least_change_taken_as_resolved": "26%"}, "mean bond length": {"bar": "missed, with an error in a change of 2.7% among films, against a bar of 2% and 22% for predicting no change", "least_change_taken_as_resolved": "4%"}, "mean coordination number": {"bar": "missed, with an error in a change of 13% (15% among films), against a bar of 10% and 69% for predicting no change", "least_change_taken_as_resolved": "17%"}}}, "atoms_in_the_cell": {"Al": 24, "B": 6, "Ca": 4, "O": 59, "Zr": 5}, "density_g_per_cm3": 3.443, "youngs_modulus_gpa": 113.65, "mean_coordination": 4.718, "mean_bond_length_angstrom": 1.885, "formation_energy_ev_per_atom": -3.195, "static_dielectric_constant": 12.754, "refractive_index": 1.752, "tauc_gap_ev": 5.609, "bulk_modulus_gpa": 69.781, "shear_modulus_gpa": 46.253, "electronic_dielectric_constant": 3.013, "hse06_gap_between_levels_at_gamma_ev": 5.063, "failures": [], "structure_from_the_learned_potential": {"cubic_cell_side_angstrom": 10.376, "positions_angstrom": {"Al": [[5.462, 6.935, 0.491], [0.904, 0.645, 2.458], [4.651, 0.811, 8.948], [5.275, 1.164, 1.233], [3.116, 6.134, 9.532], [6.027, 9.141, 6.718], [3.006, 8.773, 7.82], [8.081, 10.37, 2.992], [5.457, 4.186, 0.133], [7.448, 9.781, 0.125], [7.953, 4.659, 6.063], [5.167, 0.28, 4.129], [2.619, 0.508, 0.309], [2.745, 4.535, 6.793], [7.819, 1.741, 5.698], [0.366, 5.9, 5.029], [1.983, 1.981, 8.218], [4.876, 2.212, 6.322], [7.476, 1.13, 8.36], [0.685, 7.346, 9.319], [10.095, 9.54, 0.194], [9.916, 10.114, 7.65], [10.043, 8.792, 4.599], [8.833, 7.348, 7.074]], "B": [[4.398, 8.975, 2.21], [8.514, 4.986, 2.132], [3.472, 4.822, 3.011], [3.237, 2.367, 2.541], [6.849, 3.472, 8.242], [5.129, 4.871, 5.058]], "Ca": [[9.942, 2.864, 10.341], [6.667, 7.496, 3.826], [0.895, 6.274, 2.055], [3.048, 7.489, 4.871]], "O": [[8.01, 6.23, 2.321], [6.384, 0.413, 2.585], [6.623, 5.585, 0.067], [2.219, 7.368, 8.443], [8.819, 3.233, 5.648], [4.024, 1.674, 0.037], [6.573, 4.552, 4.935], [1.178, 9.939, 1.088], [0.907, 0.882, 7.204], [4.07, 9.29, 3.509], [6.28, 0.645, 10.149], [4.791, 4.632, 3.562], [8.5, 0.692, 6.925], [4.987, 6.191, 5.525], [10.185, 1.959, 2.087], [1.862, 5.679, 5.851], [6.586, 2.486, 7.089], [4.303, 3.889, 5.847], [9.339, 4.875, 0.996], [7.125, 4.867, 7.608], [9.995, 7.774, 0.554], [5.65, 3.533, 8.946], [2.872, 3.675, 2.509], [1.505, 6.042, 10.292], [0.389, 9.136, 8.941], [6.191, 9.495, 5.047], [5.997, 2.991, 1.308], [2.886, 5.991, 3.098], [4.543, 8.225, 7.015], [5.082, 7.776, 2.009], [9.093, 6.035, 5.884], [3.737, 5.325, 8.024], [3.275, 10.01, 9.06], [7.11, 7.741, 7.151], [0.719, 10.124, 3.997], [8.153, 3.846, 2.803], [1.305, 2.248, 4.557], [2.239, 9.131, 6.259], [8.72, 10.115, 1.327], [8.52, 8.86, 3.76], [0.063, 4.836, 3.69], [4.197, 5.39, 0.485], [6.141, 1.828, 4.873], [1.395, 1.614, 9.815], [4.185, 9.893, 1.216], [7.037, 8.088, 0.18], [4.485, 1.894, 2.907], [4.679, 7.276, 9.346], [8.639, 10.281, 9.221], [0.622, 7.415, 4.195], [8.523, 1.295, 4.089], [3.958, 0.941, 5.337], [5.963, 0.141, 7.812], [9.713, 8.744, 6.411], [3.749, 1.817, 7.702], [7.98, 2.794, 8.925], [2.426, 1.386, 2.092], [9.437, 6.742, 8.626], [1.638, 3.53, 7.608]], "Zr": [[9.985, 2.913, 3.865], [6.299, 3.144, 3.287], [8.423, 6.549, 0.101], [1.985, 0.582, 5.497], [5.412, 6.379, 7.646]]}}, "structure_relaxed_by_dft": {"cubic_cell_side_angstrom": 10.311, "positions_angstrom": {"Al": [[5.349, 6.989, 0.551], [0.716, 0.533, 2.264], [4.648, 0.974, 8.887], [5.187, 1.227, 1.199], [3.074, 6.172, 9.509], [6.068, 9.176, 6.676], [3.061, 8.742, 7.783], [8.046, 10.122, 3.236], [5.374, 4.199, 10.292], [7.321, 9.866, 0.669], [7.912, 4.604, 6.019], [5.214, 0.348, 4.072], [2.584, 0.466, 0.225], [2.746, 4.528, 6.862], [7.852, 1.682, 5.746], [0.4, 5.8, 5.008], [1.94, 1.965, 8.065], [4.858, 2.276, 6.312], [7.498, 0.973, 8.576], [0.625, 7.295, 9.236], [9.93, 9.502, 0.123], [10.058, 10.036, 7.375], [10.026, 8.643, 4.49], [8.824, 7.309, 7.001]], "B": [[4.284, 8.976, 2.249], [8.288, 4.814, 2.026], [3.383, 4.778, 2.977], [3.171, 2.269, 2.54], [6.827, 3.367, 8.114], [5.078, 4.917, 5.083]], "Ca": [[10.031, 3.008, 10.123], [6.548, 7.257, 3.857], [0.812, 6.21, 2.024], [3.029, 7.395, 4.809]], "O": [[7.457, 5.905, 2.132], [6.468, 0.197, 2.379], [6.42, 5.734, 9.858], [2.168, 7.369, 8.376], [8.81, 3.193, 5.605], [3.912, 1.74, 0.066], [6.551, 4.653, 4.858], [1.18, 9.81, 0.922], [1.023, 0.876, 6.948], [3.981, 9.369, 3.55], [6.21, 0.699, 10.127], [4.683, 4.688, 3.584], [8.503, 0.616, 7.074], [4.969, 6.225, 5.573], [10.182, 2.05, 2.006], [1.891, 5.63, 5.85], [6.579, 2.535, 6.861], [4.289, 3.922, 5.85], [9.195, 4.903, 0.967], [7.052, 4.803, 7.543], [9.862, 7.722, 0.506], [5.621, 3.276, 8.856], [2.846, 3.589, 2.483], [1.461, 5.992, 10.217], [0.248, 9.08, 8.78], [6.269, 9.511, 4.978], [5.924, 3.101, 1.253], [2.762, 5.927, 3.027], [4.615, 8.244, 7.022], [4.886, 7.73, 2.115], [9.064, 5.974, 5.845], [3.795, 5.311, 8.073], [3.296, 10.031, 8.96], [7.128, 7.768, 7.142], [0.719, 9.981, 3.838], [8.139, 3.681, 2.773], [1.398, 2.297, 4.665], [2.32, 9.089, 6.193], [8.902, 10.009, 1.659], [8.438, 8.504, 3.788], [0.042, 4.765, 3.668], [4.192, 5.404, 0.532], [6.3, 1.829, 4.609], [1.346, 1.548, 9.655], [4.124, 9.853, 1.21], [6.932, 8.113, 0.47], [4.504, 1.835, 2.843], [4.509, 7.409, 9.381], [8.481, 10.219, 9.61], [0.698, 7.292, 4.137], [8.706, 1.035, 4.283], [4.087, 1.007, 5.307], [5.957, 0.247, 7.771], [9.739, 8.648, 6.267], [3.705, 1.908, 7.633], [7.961, 2.726, 8.809], [2.352, 1.252, 2.224], [9.34, 6.654, 8.556], [1.577, 3.605, 7.725]], "Zr": [[9.999, 2.826, 3.857], [6.205, 3.29, 3.232], [8.252, 6.573, 0.076], [2.124, 0.502, 5.197], [5.464, 6.436, 7.755]]}}, "run_times": ["melt and quench on the learned potential PET-MAD-S 1.6 (with VASP's single points, to correct its pressure), 6 runs (96 to 101 atoms): 5,838 to 6,295 s each on 4 vCPUs (AMD EPYC).", "r²SCAN+rVV10 relaxation in VASP, 6 runs (96 to 101 atoms): 328 to 849 s each on 16 vCPUs (AMD EPYC).", "r²SCAN response to a field in VASP, 4 runs (98 to 101 atoms): 698 to 1,984 s each on 16 vCPUs (AMD EPYC, Intel Xeon).", "r²SCAN+rVV10 force constants in VASP, 4 runs (98 to 101 atoms): 457 to 849 s each on 16 vCPUs (AMD EPYC, Intel Xeon).", "r²SCAN+rVV10 elastic constants in VASP, 6 runs (96 to 101 atoms): 670 to 2,327 s each on 16 vCPUs (AMD EPYC, Intel Xeon).", "HSE06 levels in VASP, 4 runs (98 to 101 atoms): 133 to 155 s each on 16 vCPUs (AMD EPYC, Intel Xeon).", "r²SCAN optical spectrum in VASP, 4 runs (98 to 101 atoms): 398 to 856 s each on 16 vCPUs (AMD EPYC, Intel Xeon)."]}